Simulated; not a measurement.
{"formula": "LuAsSe", "space_group": "Pnma", "property": "Seebeck coefficient against doping and temperature", "of": {"carriers": "holes"}, "method": {"name": "Boltzmann equation at a constant relaxation time, on r²SCAN's bands with spin–orbit coupling", "program": "The DFT code and BoltzTraP2 26.3.1", "known_error": "In our tests on six undoped semimetals at 300 K, it had the wrong sign in four, and missed the measured coefficients by 9 to 177 μV/K. In later tests with the DFT code on ScAs and WSi₂, whose bands overlap by over 1 eV, it had the right signs, and missed their small coefficients by up to 7 μV/K. In our tests on 18 doped crystals with gaps under 1 eV in r²SCAN, it missed 76 measured coefficients by 24 μV/K in the median, and nine in ten by under 100."}, "notes": ["BoltzTraP2 interpolated the bands from 696 k-points that symmetry leaves distinct, and misses further points near the edges by about 7 meV.", "Each mass is that of one parabolic band with as many holes and the same conductivity or Seebeck coefficient. Those are of the holes alone, and count the undoped crystal's own among them.", "While one sign of carrier conducts, the coefficient depends on how the relaxation time changes with energy, and not on its length. The second set of values has scattering in proportion to the density of states, which in doped crystals missed measurements by more, nearly always falling short, and sometimes had the wrong sign.", "Doping only moves the Fermi level in the static crystal's bands, which is crude at 10²¹ per cm³. Phonon drag and polarons are left out, and whether the crystal can be so doped or so heated isn't calculated."], "caution": "Some of these results are doubtful; see the notes after them.", "structure": {"cell": {"a": 17.185, "b": 3.837, "c": 3.863}, "sites": [["Lu", "4c", 0.1394, 0.25, 0.2355], ["As", "4c", 0.0014, 0.25, 0.719], ["Se", "4c", 0.312, 0.25, 0.2379]], "relaxed_in": "r²SCAN", "starting_structure": "a calculated one from the Materials Project"}, "values": {"net_doping_per_cm3": [1e+18, 1e+19, 1e+20, 1e+21], "seebeck_coefficient_microvolt_per_K": {"300 K": [-19, 94, 63, 42], "600 K": [-76, -46, 98, 83], "900 K": [-107, -99, -9, 109]}, "seebeck_coefficient_with_scattering_by_density_of_states_microvolt_per_K": {"300 K": [125, 106, -59, -10], "600 K": [31, 36, 1, -58], "900 K": [-42, -39, -22, -61]}, "seebeck_coefficient_by_axis_microvolt_per_K": {"a": {"300 K": [130, 165, 160, 46], "600 K": [262, 270, 238, 92], "900 K": [277, 277, 261, 130]}, "b": {"300 K": [-31, 91, 54, 36], "600 K": [-92, -64, 80, 75], "900 K": [-124, -117, -38, 99]}, "c": {"300 K": [0, 95, 63, 50], "600 K": [-69, -39, 102, 92], "900 K": [-108, -99, -4, 116]}}, "conductivity_over_relaxation_time_1e18_per_ohm_m_s": {"300 K": [3.0, 4.2, 19, 55], "600 K": [11, 10, 15, 53], "900 K": [23, 22, 20, 50]}, "conductivity_over_relaxation_time_by_axis_1e18_per_ohm_m_s": {"a": {"300 K": [0.19, 0.34, 3.7, 32], "600 K": [0.94, 1.1, 3.5, 27], "900 K": [2.2, 2.4, 4.0, 23]}, "b": {"300 K": [6.3, 8.7, 37, 88], "600 K": [23, 22, 29, 86], "900 K": [48, 47, 40, 83]}, "c": {"300 K": [2.5, 3.6, 15, 46], "600 K": [8.6, 8.5, 12, 46], "900 K": [19, 18, 17, 44]}}, "undoped_seebeck_coefficient_microvolt_per_K": {"300 K": -40, "600 K": -79, "900 K": -107}, "undoped_seebeck_coefficient_with_scattering_by_density_of_states_microvolt_per_K": {"300 K": 123, "600 K": 30, "900 K": -42}, "undoped_seebeck_coefficient_by_axis_microvolt_per_K": {"a": {"300 K": 119, "600 K": 261, "900 K": 277}, "b": {"300 K": -52, "600 K": -95, "900 K": -125}, "c": {"300 K": -19, "600 K": -72, "900 K": -109}}, "undoped_conductivity_over_relaxation_time_1e18_per_ohm_m_s": {"300 K": 3.0, "600 K": 11, "900 K": 23}, "undoped_conductivity_over_relaxation_time_by_axis_1e18_per_ohm_m_s": {"a": {"300 K": 0.18, "600 K": 0.93, "900 K": 2.2}, "b": {"300 K": 6.3, "600 K": 23, "900 K": 48}, "c": {"300 K": 2.4, "600 K": 8.7, "900 K": 19}}, "undoped_carriers_of_each_sign_per_cm3": {"300 K": 4.9e+18, "600 K": 2.5e+19, "900 K": 6.9e+19}, "fermi_level_below_the_valence_band_top_eV": {"300 K": [0.01, 0.04, 0.17, 0.32], "600 K": [0.02, 0.03, 0.12, 0.3], "900 K": [0.01, 0.01, 0.07, 0.27]}, "conductivity_mass_in_electron_masses": {"300 K": [0.083, 0.084, 0.15, 0.51], "600 K": [0.15, 0.15, 0.21, 0.53], "900 K": [0.28, 0.29, 0.32, 0.57]}, "seebeck_mass_in_electron_masses": {"300 K": [0.32, 0.31, 0.47, 1.4], "600 K": [0.47, 0.48, 0.62, 1.5], "900 K": [0.79, 0.8, 0.88, 1.5]}, "highest_power_factor_over_relaxation_time_1e10_W_per_m_K2_s": {"300 K": 11, "600 K": 36, "900 K": 59}, "doping_at_that_power_factor_per_cm3": {"300 K": 4e+20, "600 K": 1e+21, "900 K": 1e+21}, "seebeck_coefficient_at_that_power_factor_microvolt_per_K": {"300 K": 55, "600 K": 83, "900 K": 109}, "with_a_coefficient_of_at_least_100_microvolt_per_K": {"highest_power_factor_over_relaxation_time_1e10_W_per_m_K2_s": {"300 K": 6.0, "600 K": 32}, "doping_at_that_power_factor_per_cm3": {"300 K": 2e+19, "600 K": 4e+20}, "seebeck_coefficient_at_that_power_factor_microvolt_per_K": {"300 K": 101, "600 K": 100}}, "gap_of_these_bands_eV": 0.04}, "ground_state": {"method": "r²SCAN", "program": "dft", "energy_above_hull_meV_per_atom": 10, "magnetic_order": "none"}, "notes_on_the_results": {"notes": ["The undoped crystal's own electrons and holes change the coefficient by 10 μV/K or more up to 10¹⁹ per cm³ at 300 K, up to 10²⁰ at 600 K and up to 10²⁰ at 900 K, and the second set's often at heavier doping and lower temperature too. Those values, of which some even have their sign reversed, hang on the gap, and on giving electrons and holes the same relaxation time. r²SCAN usually makes a gap too narrow.", "The bands have a gap of 0.04 eV, against a gap or overlap of under 0.05 eV without spin–orbit coupling. A narrow gap or an overlap can change much with the method, and these results with it.", "Within 0.3 eV of their top, the valence bands have maxima at a point near k = (0, 0, 0.47) (2 valleys), at the zone-boundary point k = (0.5, 0, 0.5) (one valley, 0.04 eV lower), at a point near k = (0, 0.1, 0.1) (4 valleys, 0.15 eV lower) and at a point near k = (0.5, 0.21, 0) (2 valleys, 0.29 eV lower). Here k is in the reciprocal axes of the conventional cell. Valleys with a barrier of under 15 meV between them count as one.", "If the real crystal has a gap, even HSE06 may leave it too narrow or closed, since the structure was relaxed without one, which can move the bonds that set it.", "The undoped values hang on the gap, and the coefficient above all on the assumption that electrons and holes have the same relaxation time. At 300 and 600 K the two sets disagree even in its sign, so the bands alone don't settle it.", "The values without an axis are for grains of all orientations side by side. It can conduct under 5% as well along a as it does at best, so the coefficient there is of little use, and a few carriers of the other sign can set it.", "The highest power factor is sought among the dopings of 10¹⁷ to 10²¹ per cm³ that give the coefficient the carriers' own sign, and leave the Fermi level within 0.5 eV of the gap. At 600 and 900 K it is still rising at one of those limits. At 300 and 600 K its coefficient is under 100 μV/K in size, so the carriers' own conduction of heat would leave a poor thermoelectric.", "The remaining notes are on the crystal's structure and ground state.", "The ground state's bands, in r²SCAN, touch or overlap only slightly, and that functional can close a real gap."]}, "run_times": {"this_property": ["r²SCAN+SOC single point with band energies, 6 runs (12 atoms, 72 k-points): from 36 s (bands at 127 k-points) to 2.2 min (bands at 177 k-points) on 16 vCPUs, summing to 5.6 min.", "BoltzTraP2, band interpolation and Boltzmann transport (12 atoms, 11 bands, 696 irreducible k-points): 28 s on 4 vCPUs (AMD EPYC).", "BoltzTraP2, band interpolation and search for valleys (12 atoms, 11 bands, 696 irreducible k-points): 26 s on 4 vCPUs (AMD EPYC).", "Together these used 93 vCPU-minutes."]}}